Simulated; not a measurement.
{"formula": "TiVAs2", "space_group": "P-3m1", "property": "orbital make-up of the electronic states", "method": {"name": "r²SCAN, with Löwdin's projections of the states", "program": "our DFT code", "known_error": "In our tests on 61 crystals, our DFT code and VASP agreed within 0.05 eV on a centre and 1 point on a share nine times in ten, but another choice of orbitals often changes a share by 10 to 60% of itself, and typically moves a centre by 0.1 eV, or by 0.3 for an early metal's d and 0.7 for a metal's p."}, "notes": ["Our DFT code projects the states on free atoms' orbitals, made orthogonal by Löwdin's method, and our own script averages over energy, so counts and shares are approximate.", "A shell's centre is the mean energy of the middle 80% of its filled states, over all its element's atoms, and its marks are the means around their 10% and 90% points. Its count includes its share of the bonds, so a formally empty shell has one too.", "Energies are from the Fermi level, and states are counted down to −17 eV. A shell may have gaps between its marks, so its centre is a mean and needn't be a level. Weight in a distant band can pull a mark far out, and the centre too.", "Densities of states are of both spins, and are converged to about 5%, except beside narrow peaks and in dips. Those at the Fermi level are averaged over about 0.1 eV, so beside a steep edge they take in its tail.", "The rest of the states lies in shells that aren't named, such as most elements' outer s, or in no orbital, as between the atoms. Most metals' empty p shells aren't projected on, so their neighbours' counts and shares take in part of that weight.", "The remaining notes are on the crystal's structure and ground state.", "A non-collinear magnetic order, of which none was calculated, may be lower.", "r²SCAN can give a metal moments that are too large, or that the real one lacks, and can choose the wrong order."], "caution": "The crystal's structure or ground state is in some doubt; see the notes after the results.", "structure": {"cell": {"a": 3.62, "c": 6.082}, "sites": [["Ti", "1a", 0, 0, 0], ["V", "1b", 0, 0, 0.5], ["As", "2d", "1/3", "2/3", 0.2526]], "relaxed_in": "r²SCAN", "starting_structure": "a calculated one from the Materials Project"}, "values": {"filled_shells": {"Ti 3d": {"electrons_per_atom": 2.9, "centre_eV": -2.4, "lower_mark_eV": -6.4, "upper_mark_eV": -0.3}, "V 3d": {"electrons_per_atom": 3.9, "centre_eV": -1.77, "lower_mark_eV": -4.6, "upper_mark_eV": -0.3}, "As 4s": {"electrons_per_atom": 1.6, "centre_eV": -11.35, "lower_mark_eV": -12.3, "upper_mark_eV": -9.7}, "As 4p": {"electrons_per_atom": 3.9, "centre_eV": -3.43, "lower_mark_eV": -5.3, "upper_mark_eV": -1.8}}, "states_at_the_fermi_level_per_eV_per_atom": 0.53, "mean_states_per_eV_per_atom_in_ranges_from_the_fermi_level": {"−1.5 to 0 eV": 0.55, "−0.3 to 0 eV": 0.58, "0 to 0.3 eV": 0.54, "0 to 1.5 eV": 0.8}, "shares_at_the_fermi_level_percent": {"Ti 3d": 45, "V 3d": 39, "As 4p": 12, "As 4s": 1, "the rest": 4}, "states_at_the_fermi_level_per_eV_per_atom_of_its_element": {"Ti 3d": 0.95, "V 3d": 0.83, "As 4s": 0.006, "As 4p": 0.12}}, "ground_state": {"method": "r²SCAN", "program": "our DFT code", "energy_above_hull_meV_per_atom": 6, "magnetic_order": "antiferromagnetic"}, "notes_on_the_results": {"notes": ["Within 1.5 eV of the Fermi level the density of states, per eV and atom and averaged over about 0.1 eV, is highest (1.37) at the upper end of that range. Within 1.5 eV of the Fermi level it is lowest (0.21) at −1.40 eV.", "The remaining notes are on the crystal's structure and ground state.", "In its magnetic order, a distortion strains the crystal by up to 0.2% and shifts atoms by up to 0.04 Å, which is averaged out in the structure that is given."]}, "run_times": {"this_property": ["Our DFT code, r²SCAN single point with density of states (16 atoms, 6×6×6 k-mesh, 11×11×11 k-mesh for the density of states, spin-polarised): 1.8 min on 16 vCPUs (AMD EPYC)."]}}